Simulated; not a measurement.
{"formula": "PbLa2Br8", "space_group": "C2/m", "property": "spin–orbit splittings at the band edges", "method": {"name": "r²SCAN with spin–orbit coupling", "program": "dft", "known_error": "In our tests on 11 semiconductors with no atom heavier than tellurium, r²SCAN's split-off energies were typically 5% under the measured ones (in Carrier and Wei, arXiv:cond-mat/0403409), while its gaps are usually too narrow, and its spin splittings have had only one test against measurement (Sakano et al., arXiv:1205.3005)."}, "notes": ["The bands, and so the gap, were made self-consistent with spin–orbit coupling, with no atom moved.", "The crystal has an inversion, which with time reversal keeps every level twofold, so no band's spins are split.", "Coordinates of k are in the reciprocal axes of the conventional cell.", "The remaining notes are on the crystal's structure and ground state.", "Without spin–orbit coupling, the gap in r²SCAN+rVV10 of a halide of Tl or Pb is typically about 10% too narrow.", "With spin–orbit coupling a gap in r²SCAN+rVV10 is usually too narrow, so it needn't be nearer the real one than the gap without."], "structure": {"cell": {"a": 21.67, "b": 4.293, "c": 7.744, "beta": 90.05}, "sites": [["Pb", "2a", 0, 0, 0], ["La", "4i", 0.3386, 0, 0.6699], ["Br", "4i", 0.1088, 0, 0.5462], ["Br", "4i", 0.1407, 0, 0.0411], ["Br", "4i", 0.2646, 0, 0.3137], ["Br", "4i", 0.481, 0, 0.7358]], "relaxed_in": "r²SCAN+rVV10", "starting_structure": "a calculated one from the Alexandria database"}, "values": {"r²SCAN_gap_without_the_coupling_eV": 3.16, "r²SCAN_gap_with_the_coupling_eV": 2.84, "valence_top_at": "zone-boundary point k = (1, 0, 0)", "conduction_bottom_at": "Γ", "valence_spin_splitting_meV": 0, "valence_spin_splitting_coefficient_α_eV_Å": 0, "conduction_spin_splitting_meV": 0, "conduction_spin_splitting_coefficient_α_eV_Å": 0}, "ground_state": {"method": "r²SCAN+rVV10", "program": "dft", "energy_above_hull_meV_per_atom": 45, "magnetic_order": "none"}, "notes_on_the_results": {"notes": ["Without the coupling, neither edge is a threefold level that lies clear of the other bands, so no split-off energy is given."]}, "run_times": {"this_property": ["r²SCAN single point, 2 runs (11 atoms): 9 s (36 k-points) and 22 s (135 k-points) on 4 vCPUs (Intel Xeon).", "r²SCAN single point with band energies (11 atoms, 36 k-points, bands at 63 k-points): 7 s on 16 vCPUs (AMD EPYC).", "r²SCAN single point with band energies (11 atoms, 36 k-points, bands at 29 k-points): 34 s on 4 vCPUs (Intel Xeon).", "r²SCAN+SOC single point with band energies (11 atoms, 36 k-points, with a search for the band edges over many further k-points): 9 s on 16 vCPUs (AMD EPYC).", "Together these used 8.6 vCPU-minutes."]}}